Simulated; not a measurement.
{"formula": "PrCo12B6", "space_group": "R-3m", "property": "magnetic moments under pressure", "method": {"name": "r²SCAN, from cells of slightly less and more volume with the shape and atoms relaxed, at 0 K", "program": "our DFT code", "known_error": "In our tests of r²SCAN on three strongly magnetic metals, the net moment's fall with pressure was within 12% of the measured one in two of them, but three times too small in YFe₂, and in 29 crystals whose d ln m/d ln V was 1 or more, another meta-GGA found no magnetic order in half, and typically differed by a factor of two in the rest; none of those tests used our PAW files with 4f in the core."}, "notes": ["The remaining notes are on the crystal's structure and ground state.", "Pr is calculated as trivalent, with its 4f electrons held in the core, so their moment and levels are left out. Its PAW file is pslibrary's, regenerated with an added f projector that was set by agreement with VASP.", "r²SCAN can give a metal moments that are too large, or that the real one lacks, and can choose the wrong order."], "structure": {"cell": {"a": 9.399, "c": 7.4}, "sites": [["Pr", "3a", 0, 0, 0], ["Co", "18g", 0.3663, 0, 0.5], ["Co", "18h", 0.0916, 0.9084, 0.37], ["B", "18h", 0.1475, 0.8525, 0.6233]], "relaxed_in": "r²SCAN", "starting_structure": "a calculated one from the Materials Project"}, "values": {"log_moment_slope_with_log_volume": 1.6, "hydrostatic_bulk_modulus_GPa": 215}, "ground_state": {"method": "r²SCAN", "program": "our DFT code", "energy_above_hull_meV_per_atom": 0, "magnetic_order_without_4f_moments": "ferromagnetic"}, "notes_on_the_results": {"notes": ["With 2% less and more volume (steps of 0.02 in ln V), and the shape and atoms relaxed, in the same magnetic order, the pressure changes by +4.52 and −4.09 GPa, which is a bulk modulus of 215 GPa. Each 1% of volume changes a by 0.33% and c by 0.33%.", "The integral of the spin density's size, which is 0.66 μB per atom, changes by −3.10% when squeezed and by +3.29% when stretched, so d ln m/d ln V is 1.60. The net moment changes by −0.297 and +0.325 μB per formula unit."]}, "run_times": {"this_property": ["Our DFT code, r²SCAN relaxation in a fixed cell, 5 runs (19 atoms, 540 k-points, spin-polarised): from 30 s (1 step) to 98 s (4 steps) on 16 vCPUs (Intel Xeon), summing to 5.8 min."]}}